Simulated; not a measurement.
{"formula": "Ca3La2Si4", "space_group": "P2_1/c", "property": "relaxed structure and formation energy", "method": {"name": "r²SCAN", "program": "dft", "known_error": "On alloys and other crystals with few anions or none in our tests, it missed measured formation enthalpies by 0.05 eV per atom and volumes by 1.5% on average. Its competing phases and elements may have used one too. Put on one zero, their energies agreed within 0.13 meV per atom in nine of ten, but about one magnetic run in fifty ended in another state."}, "notes": ["A learned potential took the relaxation's first steps, and DFT finished it. No distortion of lower symmetry was looked for, except any that an order of spins or orbitals brings, so the crystal may be unstable against one.", "The hull is built from a list of measured and predicted phases of these elements, in the same method. Most of those were relaxed by a learned potential and then loosely by DFT, which in a few left the potential's cell as it was.", "A label such as Ca1 counts that element's sites, in the structure's order.", "The formation energy is relative to fcc Ca, double hcp La and diamond Si."], "caution": "Some of these results are doubtful; see the notes after them.", "structure": {"cell": {"a": 8.017, "b": 8.001, "c": 7.623, "beta": 105.13}, "sites": [["Ca", "2a", 0, 0, 0], ["Ca", "4e", 0.257, 0.1812, 0.7481], ["La", "4e", 0.2985, 0.6876, 0.9084], ["Si", "4e", 0.0098, 0.6088, 0.114], ["Si", "4e", 0.4238, 0.0248, 0.1175]], "relaxed_in": "r²SCAN", "before_relaxation": {"source": "a calculated one from the Alexandria database", "space_group": "P2_1/c", "cell": {"a": 8.013, "b": 7.989, "c": 7.609, "beta": 105.32}, "sites": [["Ca", "2a", 0, 0, 0], ["Ca", "4e", 0.2572, 0.1818, 0.7483], ["La", "4e", 0.2992, 0.6866, 0.91], ["Si", "4e", 0.0109, 0.6092, 0.115], ["Si", "4e", 0.4247, 0.0246, 0.1192]]}}, "values": {"formation_energy_eV_per_atom": -0.72, "energy_above_hull_meV_per_atom": 6, "cohesive_energy_eV_per_atom": 4.36, "band_gap_eV": 0.24, "gap_is_direct": false, "least_direct_gap_eV": 0.36, "density_g_per_cm3": 3.59, "volume_Å3_per_atom": 26.22, "magnetic_order": "none", "dimensions_of_bonding": 3, "is_polar": false, "nearest_neighbours_Å": {"Si–Si": 2.44, "Ca–Si": 2.99, "La–Si": 3.16}, "neighbours": {"Ca1": "6 Si (2 at 3.09, 2 at 3.24 and 2 at 3.29 Å), 4 Ca (2 at 3.48 and 2 at 3.51 Å) and 4 La (2 at 3.65 and 2 at 3.71 Å)", "Ca2": "6 Si at 2.99 to 3.11 Å and 2 Ca at 3.48 and 3.51 Å", "La": "7 Si (6 at 3.16 to 3.40 and 1 at 3.94 Å), 2 Ca at 3.65 and 3.71 Å and 2 La at 3.94 Å", "Si1": "1 Si at 2.44 Å, 5 Ca at 3.05 to 3.24 Å and 3 La (1 at 3.18, 1 at 3.21 and 1 at 3.40 Å)", "Si2": "1 Si at 2.45 Å, 4 Ca at 2.99 to 3.29 Å and 4 La (2 at 3.16, 1 at 3.24 and 1 at 3.94 Å)"}, "lowest_mixture_of_other_formulas": [{"formula": "CaLa2Si2", "space_group": "P4/mbm", "share_of_atoms": 0.556, "formation_energy_eV_per_atom": -0.751, "structure_is_by_analogy": true}, {"formula": "CaSi", "space_group": "Cmcm", "share_of_atoms": 0.444, "formation_energy_eV_per_atom": -0.609, "structure_is_from": "the Materials Project"}], "energy_above_that_mixture_meV_per_atom": -32}, "notes_on_the_results": {"notes": ["With a gap as narrow as this crystal's, r²SCAN can put the wrong valley lowest, as it does in Ge.", "The crystal lies 6 meV per atom above another structure of this formula, one built by analogy with a form of Pr₂Sc₃Si₄, in space group Pnma. That structure has a formation energy of −0.726 eV per atom and 26.2 Å³ per atom, and is listed with 36 atoms in its primitive cell. On its own mesh of k-points, that structure's gap is 0.3 eV in r²SCAN (a full calculation, which looks between those k-points, may find it up to 1 eV narrower, or closed).", "The relaxed crystal is itself among the listed phases, one from Alexandria.", "No moments survive from a start with parallel spins.", "The band gap is indirect, from a point near k = (0.15, 0, 0.18) to a point near k = (0.5, 0.37, 0). The least direct gap lies at a point near k = (0.39, 0.32, 0.21). Here k is in the reciprocal axes of the conventional cell.", "In r²SCAN, a gap as narrow as this crystal's is often half the real one, or less."]}, "run_times": {"relaxation_and_ground_state": ["The learned potential PET-MAD, first guess at the structure, which DFT may not use (18 atoms): 20 s on 4 vCPUs (AMD EPYC).", "r²SCAN single point, 3 runs (18 atoms): from 12 s (24 k-points, light settings) to 29 s (3×3×3 k-mesh, spin-polarised) on 4 vCPUs (AMD EPYC), summing to 61 s.", "r²SCAN single point, 2 runs (18 atoms): 9 s (96 k-points) and 10 s (90 k-points) on 16 vCPUs (AMD EPYC).", "r²SCAN relaxation (18 atoms, 40 k-points, 5 steps): 12 s on 16 vCPUs (AMD EPYC).", "r²SCAN single point with band energies, 4 runs (18 atoms, 48 k-points): from 10 s (bands at 15 k-points) to 25 s (bands at 125 k-points) on 16 vCPUs (AMD EPYC), summing to 65 s.", "Together these used 31 vCPU-minutes."]}}